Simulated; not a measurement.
{"formula": "Mg3BiN", "space_group": "Pm-3m", "property": "lattice thermal conductivity", "of": {"temperature_K": 600}, "method": {"name": "the phonons' Boltzmann equation with three-phonon, four-phonon and isotope scattering, and wave-like tunnelling between branches, on forces from r²SCAN", "program": "The DFT code, phono3py 4.13 and FourPhonon 1.3, with our own scripts for the force constants", "known_error": "In our test of r²SCAN near 300 K on 7 crystals with such strongly damped phonons, it was typically a factor of 1.4 from the measured value, and mostly too low."}, "notes": ["The crystal is taken as perfectly ordered, and any mixing of its elements on one kind of site, as in a solid solution, would usually lower the conductivity, and greatly if their masses differ widely.", "The conductivity is a mean over directions, for the perfect lattice as it is at 0 K, whether or not that survives to this temperature.", "The force constants were fitted to the forces in 74 randomly displaced supercells, with Born charges found by perturbation theory with r²SCAN.", "The strongest bonds set the cubic forces' share, which says little of a loosely held atom.", "The carriers' medians are weighted by the heat that each mode carries, and that of the free path needn't be the product of the other two. These medians follow whichever modes still carry the heat, so more scattering can raise them.", "Branches are counted from the lowest at each wavevector.", "The phonons' mesh has 2,197 wavevectors, and a listed mode's share of the heat is that of all its equivalent wavevectors together. The modes nearest Γ also stand for the longer waves that the mesh misses, so their shares, and those of the lowest frequencies, depend on the mesh.", "Tunnelling between branches is in the conductivity, and is left out of the shares of the heat and of the medians.", "The grains' walls are taken to scatter every phonon.", "Wavevectors q are in the reciprocal axes of the conventional cell.", "The vibrations are calculated without spin–orbit coupling, which can shift them with such heavy atoms.", "The remaining notes are on the crystal's structure and ground state.", "Without spin–orbit coupling, the gap in r²SCAN of a compound of Pb, Bi or Po can be far wider than the real one, as it is in PbTe and Bi₂Te₃.", "With spin–orbit coupling a gap in r²SCAN is usually too narrow, so it needn't be nearer the real one than the gap without."], "caution": "Some of these results are doubtful; see the notes after them.", "values": {"conductivity_W_per_m_K": 3.3, "isotopically_pure_conductivity_W_per_m_K": 3.3, "conductivity_in_100_nm_grains_W_per_m_K": 2.6, "frequency_below_which_heat_is_carried_in_100_nm_grains_cm-1": {"50%": 84, "90%": 312}, "percent_of_heat_by_the_lowest_three_branches_in_100_nm_grains": 54, "lattice_thermal_diffusivity_mm2_per_s": 1.4, "isochoric_heat_capacity_MJ_per_m3_K": 2.36, "heat_carriers": {"median_free_path_nm": 12, "median_speed_km_per_s": 2.8, "median_lifetime_ps": 5.0, "percent_of_heat_capacity_that_carries_half_the_heat": 1.4}, "frequency_below_which_heat_is_carried_cm-1": {"50%": 62, "90%": 295}, "percent_of_heat_by_frequency_cm-1": {"0 to 50": 38, "50 to 100": 26, "100 to 150": 2, "150 to 200": 10, "200 to 250": 7, "250 to 300": 8, "300 to 350": 4, "350 to 400": 1, "over 400": 5}, "percent_of_heat_by_branch": {"1": 19, "2": 23, "3": 23, "4": 2, "5": 3, "6": 5, "7 to 15": 26}, "modes_that_carry_the_most_heat": [{"branch": 3, "at": "q = (1/13, 1/13, 0)", "equivalent_wavevectors": 12, "frequency_cm-1": 43, "speed_km_per_s": 4.7, "lifetime_ps": 18, "percent_of_heat": 5.8}, {"branch": 2, "at": "q = (1/13, 1/13, 0)", "equivalent_wavevectors": 12, "frequency_cm-1": 28, "speed_km_per_s": 3.2, "lifetime_ps": 35, "percent_of_heat": 5.1}, {"branch": 3, "at": "q = (1/13, 0, 0)", "equivalent_wavevectors": 6, "frequency_cm-1": 29, "speed_km_per_s": 4.7, "lifetime_ps": 27, "percent_of_heat": 5.0}, {"branch": 2, "at": "q = (1/13, 0, 0)", "equivalent_wavevectors": 6, "frequency_cm-1": 20, "speed_km_per_s": 3.4, "lifetime_ps": 45, "percent_of_heat": 4.3}, {"branch": 1, "at": "q = (1/13, 0, 0)", "equivalent_wavevectors": 6, "frequency_cm-1": 20, "speed_km_per_s": 3.4, "lifetime_ps": 45, "percent_of_heat": 4.3}, {"branch": 3, "at": "q = (1/13, 1/13, 1/13)", "equivalent_wavevectors": 8, "frequency_cm-1": 52, "speed_km_per_s": 4.3, "lifetime_ps": 14, "percent_of_heat": 2.3}, {"branch": 3, "at": "q = (2/13, 1/13, 0)", "equivalent_wavevectors": 24, "frequency_cm-1": 62, "speed_km_per_s": 3.8, "lifetime_ps": 7.0, "percent_of_heat": 2.3}, {"branch": 2, "at": "q = (2/13, 1/13, 0)", "equivalent_wavevectors": 24, "frequency_cm-1": 42, "speed_km_per_s": 2.7, "lifetime_ps": 14, "percent_of_heat": 2.3}], "heat_capacity_weighted_anharmonic_linewidth_percent_of_frequency": 4.7, "cubic_forces_at_classical_thermal_displacements_percent_of_harmonic": 21, "four_phonon_percent_of_heat_carrying_phonons_scattering": 12, "tunnelling_percent_of_conductivity": 11}, "structure": {"cell": {"a": 4.396}, "sites": [["Mg", "3c", 0, 0.5, 0.5], ["Bi", "1a", 0, 0, 0], ["N", "1b", 0.5, 0.5, 0.5]], "relaxed_in": "r²SCAN", "starting_structure": "a calculated one from the Open Quantum Materials Database"}, "ground_state": {"method": "r²SCAN", "program": "dft", "energy_above_hull_meV_per_atom": 0, "magnetic_order": "none"}, "notes_on_the_results": {"notes": ["The conductivity would be 15% higher without four-phonon scattering, and 1% lower in the relaxation-time approximation.", "Our own correction for the longest sound waves, which phono3py's mesh samples poorly, gives 10% of the conductivity.", "Tunnelling isn't calculated again for the mean values without four-phonon scattering, with one isotope of each element and in grains, but is held at 0.37 W/(m K).", "By the fitted force constants, the lowest optical mode at Γ is 142 cm⁻¹, with 64% of its kinetic energy on Mg and 29% on Bi; and the lowest mode of the waves that double the cell, at M, is 74 cm⁻¹, with 100% of its kinetic energy on Bi.", "At 600 K its phonons are strongly damped. Heat then also shifts their frequencies, which is left out, and can change the value by a third or more.", "A separate calculation of its harmonic spectrum, by frozen waves, found no imaginary mode at its own wavevectors."]}, "run_times": {"this_property": ["Drawing of randomly displaced supercells: 1 s on 4 vCPUs (AMD EPYC).", "r²SCAN single point, 74 runs: from 11 s (20 atoms, 16 k-points) to 32 s (30 atoms, 18 k-points) on 4 vCPUs (AMD EPYC), summing to 25 min.", "r²SCAN single point, 4 runs (30 atoms): from 9 s (3×3×3 k-mesh) to 21 s (36 k-points) on 16 vCPUs (AMD EPYC), summing to 57 s.", "r²SCAN DFPT permittivity and Born charges with their ground state (5 atoms, 256 k-points, 864-point k-mesh for the density and further k-points of its own for the field's response): 76 s on 4 vCPUs (AMD EPYC).", "phono3py and FourPhonon, phonon Boltzmann transport with three-phonon scattering and randomly sampled four-phonon processes, after a fit of force constants to given forces (5 atoms, 2,197 three-phonon q-points): 75 s on 16 vCPUs (Intel Xeon).", "Together these used 2.3 vCPU-hours."]}}